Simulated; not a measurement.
{"formula": "Cu2WSe4", "space_group": "I-42m", "property": "lattice thermal conductivity", "of": {"temperature_K": 600}, "method": {"name": "the phonons' Boltzmann equation with three-phonon, four-phonon and isotope scattering, and wave-like tunnelling between branches, on forces from r²SCAN+rVV10", "program": "The DFT code, phono3py 4.13 and FourPhonon 1.3, with our own scripts for the force constants", "known_error": "In our test of r²SCAN+rVV10 near 300 K on 14 crystals of layers or chains, and none of molecules, it was typically a factor of 1.4 from the measured value, and mostly too high."}, "notes": ["The crystal is taken as perfectly ordered, and any mixing of its elements on one kind of site, as in a solid solution, would usually lower the conductivity, and greatly if their masses differ widely.", "The conductivity is a mean over directions, for the perfect lattice as it is at 0 K, whether or not that survives to this temperature.", "The force constants were fitted to the forces in 148 randomly displaced supercells, with Born charges found by perturbation theory with r²SCAN.", "Across weak bonds the value is the least sure: in three layered crystals, other random supercells moved it by 11 to 24%, and the ratio of the best direction to the worst by up to 37%.", "The strongest bonds set the cubic forces' share, which says little of a loosely held atom.", "The carriers' medians are weighted by the heat that each mode carries, and that of the free path needn't be the product of the other two. These medians follow whichever modes still carry the heat, so more scattering can raise them.", "The carriers' speed along a direction is only its part that way, and the figures that name no direction are of the mean.", "Branches are counted from the lowest at each wavevector.", "The phonons' mesh has 1,694 wavevectors, and a listed mode's share of the heat is that of all its equivalent wavevectors together. The modes nearest Γ also stand for the longer waves that the mesh misses, so their shares, and those of the lowest frequencies, depend on the mesh. The four-phonon rates are sampled at random, so the lifetime and share of a mode that is scattered mostly that way can be far off.", "Tunnelling between branches is in the conductivity, and is left out of the shares of the heat and of the medians.", "Wavevectors q are in the reciprocal axes of the conventional cell.", "The values leave out spin–orbit coupling.", "The remaining notes are on the crystal's structure and ground state.", "r²SCAN+rVV10 puts Cu's and Ag's filled d levels too high, so such a compound's gap is typically 0.6 to 1.1 eV too narrow, and can close."], "structure": {"cell": {"a": 5.517, "c": 10.797}, "sites": [["Cu", "4c", 0, 0.5, 0], ["W", "2a", 0, 0, 0], ["Se", "8i", 0.2433, 0.2433, 0.1305]], "relaxed_in": "r²SCAN+rVV10", "starting_structure": "a calculated one from the Materials Project"}, "values": {"conductivity_W_per_m_K": 2.1, "conductivity_by_axis_W_per_m_K": {"a": 2.8, "b": 2.8, "c": 0.64}, "isotopically_pure_conductivity_W_per_m_K": 2.1, "conductivity_in_100_nm_grains_W_per_m_K": 1.6, "conductivity_by_axis_within_one_100_nm_grain_W_per_m_K": {"a": 2.2, "b": 2.2, "c": 0.41}, "frequency_below_which_heat_is_carried_in_100_nm_grains_cm-1": {"50%": 44, "90%": 90}, "percent_of_heat_by_the_lowest_three_branches_in_100_nm_grains": 74, "lattice_thermal_diffusivity_mm2_per_s": 1.2, "isochoric_heat_capacity_MJ_per_m3_K": 1.74, "heat_carriers": {"median_free_path_nm": 24, "median_speed_km_per_s": 1.7, "median_lifetime_ps": 12, "percent_of_heat_capacity_that_carries_half_the_heat": 1.5}, "heat_carriers_along_the_best_direction": {"median_speed_km_per_s": 1.3, "median_lifetime_ps": 10, "percent_of_heat_capacity_that_carries_half_the_heat": 1.1}, "heat_carriers_along_the_worst_direction": {"median_speed_km_per_s": 1.1, "median_lifetime_ps": 22, "percent_of_heat_capacity_that_carries_half_the_heat": 0.2}, "frequency_below_which_heat_is_carried_cm-1": {"50%": 39, "90%": 83}, "percent_of_heat_by_frequency_cm-1": {"0 to 20": 13, "20 to 40": 37, "40 to 60": 28, "60 to 80": 9, "80 to 100": 6, "100 to 120": 2, "over 120": 5}, "percent_of_heat_by_branch": {"1": 15, "2": 27, "3": 38, "4": 5, "5": 4, "6": 4, "7 to 21": 7}, "modes_that_carry_the_most_heat": [{"branch": 3, "at": "q = (1/11, 0, 1/7)", "equivalent_wavevectors": 8, "frequency_cm-1": 23, "speed_km_per_s": 3.6, "lifetime_ps": 27, "percent_of_heat": 3.4}, {"branch": 3, "at": "q = (1/11, 0, 0)", "equivalent_wavevectors": 4, "frequency_cm-1": 21, "speed_km_per_s": 3.8, "lifetime_ps": 30, "percent_of_heat": 2.6}, {"branch": 3, "at": "q = (1/11, 1/11, 1/7)", "equivalent_wavevectors": 8, "frequency_cm-1": 28, "speed_km_per_s": 3.2, "lifetime_ps": 29, "percent_of_heat": 2.5}, {"branch": 3, "at": "q = (2/11, 1/11, 1/7)", "equivalent_wavevectors": 16, "frequency_cm-1": 44, "speed_km_per_s": 3.2, "lifetime_ps": 14, "percent_of_heat": 2.0}, {"branch": 2, "at": "q = (1/11, 0, 0)", "equivalent_wavevectors": 4, "frequency_cm-1": 10, "speed_km_per_s": 1.8, "lifetime_ps": 100, "percent_of_heat": 2.0}, {"branch": 3, "at": "q = (1/11, 1/11, 0)", "equivalent_wavevectors": 4, "frequency_cm-1": 27, "speed_km_per_s": 3.3, "lifetime_ps": 34, "percent_of_heat": 1.8}, {"branch": 3, "at": "q = (0, 0, 1/7)", "equivalent_wavevectors": 2, "frequency_cm-1": 10, "speed_km_per_s": 2.2, "lifetime_ps": 170, "percent_of_heat": 1.8}, {"branch": 3, "at": "q = (2/11, 1/11, 2/7)", "equivalent_wavevectors": 16, "frequency_cm-1": 45, "speed_km_per_s": 3.0, "lifetime_ps": 13, "percent_of_heat": 1.6}], "heat_capacity_weighted_anharmonic_linewidth_percent_of_frequency": 3.1, "that_linewidth_without_four_phonon_scattering_percent": 1.3, "cubic_forces_at_classical_thermal_displacements_percent_of_harmonic": 25, "four_phonon_percent_of_heat_carrying_phonons_scattering": 19, "tunnelling_percent_of_conductivity": 5}, "ground_state": {"method": "r²SCAN+rVV10", "program": "dft", "energy_above_hull_meV_per_atom": 6, "magnetic_order": "none"}, "notes_on_the_results": {"notes": ["The conductivity would be 29% higher without four-phonon scattering, and 3% lower in the relaxation-time approximation.", "Our own correction for the longest sound waves, which phono3py's mesh samples poorly, gives 8% of the conductivity.", "The grains' walls are taken to scatter every phonon. The conductivity in grains includes 0.10 W/(m K) of tunnelling, which was calculated again with the walls' scattering added to the modes' widths. The values by axis within one grain include tunnelling.", "Tunnelling isn't calculated again for the mean values without four-phonon scattering and with one isotope of each element, but is held at 0.10 W/(m K).", "By the fitted force constants, the lowest optical mode at Γ is 76 cm⁻¹, with 66% of its kinetic energy on Se and 32% on Cu; and the lowest mode of the waves that double the cell, at the zone-boundary point q = (0, 0, 1), is 28 cm⁻¹, moving the atoms mostly perpendicular to c, with 49% of its kinetic energy on Se, 30% on W and 21% on Cu. Under 40 cm⁻¹ the fit can be off by tens of cm⁻¹, and can hide a weak instability. A mode can be low because its atoms are heavy, so these shares needn't show which atom is held most loosely.", "A separate calculation of its harmonic spectrum, by frozen waves, found no imaginary mode at its own wavevectors."]}, "run_times": {"this_property": ["Drawing of randomly displaced supercells: 1 s on 4 vCPUs (AMD EPYC).", "r²SCAN+rVV10 single point, 106 runs: from 7 s (28 atoms, 12 k-points) to 26 s (35 atoms, 24 k-points) on 16 vCPUs (AMD EPYC), summing to 23 min.", "r²SCAN+rVV10 single point, 46 runs: from 18 s (21 atoms, 9 k-points) to 64 s (21 atoms, 18 k-points) on 4 vCPUs, summing to 25 min.", "r²SCAN DFPT permittivity and Born charges with their ground state (7 atoms, 5×5×5 k-mesh, further k-points of its own for the field's response): 23 s on 4 vCPUs (AMD EPYC 9R45).", "phono3py and FourPhonon, phonon Boltzmann transport with three-phonon scattering and randomly sampled four-phonon processes, after a fit of force constants to given forces (7 atoms, 1,694 three-phonon q-points): 4.2 min on 16 vCPUs (AMD EPYC).", "Together these used 9.0 vCPU-hours."]}}